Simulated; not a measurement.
{"material": "amorphous Nb₂O₅", "defect": "H in place of O", "method": "These results are calculated by density functional theory, in the hybrid HSE06 unless a key names another functional. The film is modelled by 6 periodic cells, with no surface, which were chosen from 8 for a low energy and a wide gap. First the learned potential PET-MAD-S 1.6 quenched them from the melt at about 60 K/ps, with springs to keep hot anions from pairing. r²SCAN then aged each by keeping whichever of over 100 local disturbances lowered it, and r²SCAN+rVV10 relaxed it to zero stress. Plain r²SCAN then relaxed its atoms once more. Each site is a random O atom of a cell. The film only relaxes about the defect, and isn't melted or annealed with it, so an impurity that was there during growth may be bonded otherwise. Our plane-wave PAW DFT code relaxed each charge at fixed volume and spin, first in r²SCAN (500 eV) from distorted starts and from the neighbouring charges' structures, and then in HSE06 (450 eV) from the best of those, at Γ. Spin–orbit coupling and zero-point motion are left out. Charged cells have Kumagai and Oba's correction, and vertical levels that of Gake et al., both in our own code, with the film's dielectric constants from perturbation theory in r²SCAN, at Γ in one to three of its cells.", "known_error": "In our tests, mostly on vacancies, H and main-group guests in oxides and nitrides, a site's thermodynamic level in HSE06 moved by 0.05 eV in VASP at the same structures (root mean square), by 0.2 in a cell four times as large, and by 0.2 with 60% more starts, which moved a mean of six sites by 0.1. Most hardly moved, and a few by 1 eV or more. Those starts moved HSE06's vertical levels by 0.4 eV, and formation energies in both HSE06 and r²SCAN by 0.2, apart from two sites in Si₃N₄. Where we compared them, HSE06's gaps of such cells lay from about 1.5 eV under measured ones (SiO₂ and AlN) to about 1 over (Nb₂O₅), so whether a level near an edge is in a real film's gap isn't settled.", "check_against_measurements": "In HSE06, eleven vertical levels in amorphous oxides were 0.9 eV from measured absorption, photoemission and detrapping energies (root mean square), which misses our bar of 0.6, though an absorption also has the attraction that these leave out. The error in a change was 1.2 eV, against 2.1 for predicting none. HSE06's thermodynamic levels in two silicate glasses failed against redox potentials in melts: under 80% of pairs were in order, and changes were worse than predicting none. A melt compensates each charge and these cells don't, and the errors follow the defect's charge, by about 1 eV for each unit.", "warnings": ["Some of these results are doubtful; see the notes after them."], "definitions": "A level is the Fermi level at which two relaxed charges are equal in energy, whatever barrier lies between them. A vertical level keeps the atoms of its first charge, and has no attraction between electron and hole. Each method's edges are its own highest filled and lowest empty levels of the same cell with nothing added. They can be tail states, and they and the film's own traps can lie on the miscoordinated atoms that a fast quench leaves. U is the level at which a charge gains an electron less that at which it loses one. It is given only at sites where every carrier is on or beside the defect, so its mean needn't be the difference of the mean levels. A carrier counts as spread if under about half of it lies in a sphere of 15 atoms' volume. So small a cell can't hold a shallow, hydrogen-like state. A state with no unpaired electron is spin-restricted. Each method has its own state of each charge, which is the lowest that it found, except that one with a spread carrier has to be 0.7 eV lower to count, and one with a carrier trapped elsewhere 0.5 eV. Charges that weren't tried can be lower, as the film itself can trap further carriers. A bond is any contact within 0.45 Å of the covalent radii's sum that no third atom bridges at over 80°. Formation energies have the Fermi level at the method's own valence edge, and exchange atoms with H₂ molecules and O₂ molecules. They leave out what the glass itself gained, where undoing the defect shows a gain. An atom's spin or share is that in its Voronoi cell.", "charges_tried": ["+1", "0", "−1"], "site": "6 of 6", "place_angstrom": [4.06, 8.52, 9.94], "bonds_of_the_O_that_was_there_in_r2scan": "Nb at 1.98, Nb at 2.07, Nb at 2.13 Å", "the_host_cells_atoms_by_number_of_bonds_in_r2scan": {"Nb": {"5": 9, "6": 20, "7": 1}, "O": {"2": 53, "3": 22}}, "structure_before_relaxing_made_from_the_r2scan_host": {"lattice_angstrom": [[11.808, 0.078, 0.172], [0.081, 12.061, 0.189], [0.17, 0.193, 11.564]], "positions_angstrom": {"Nb1": [1.4, 2.1, 8.36], "Nb2": [10.5, 6.53, 1.92], "Nb3": [9.65, 1.28, 10.69], "Nb4": [4.35, 5.59, 1.29], "Nb5": [10.53, -0.18, 7.41], "Nb6": [2.66, 8.62, 11.53], "Nb7": [7.25, 11.59, 5.54], "Nb8": [3.78, 3.42, 11.04], "Nb9": [8.13, 6.07, 8.19], "Nb10": [0.38, 10.86, 0.09], "Nb11": [7.42, 11.78, 2.17], "Nb12": [10.66, 3.67, 7.76], "Nb13": [3.9, 12.07, 6.89], "Nb14": [3.47, 6.8, 9.14], "Nb15": [1.7, 10.19, 8.16], "Nb16": [0.68, 6.82, 7.58], "Nb17": [5.21, 10.24, 10.02], "Nb18": [7.76, 9.81, 8.14], "Nb19": [9.31, 5.23, 4.68], "Nb20": [3.85, 11.84, 0.8], "Nb21": [2.68, 10.87, 4.25], "Nb22": [6.18, 6.66, 3.49], "Nb23": [5.4, 8.5, 6.5], "Nb24": [10.26, 8.27, 10.38], "Nb25": [0.39, 8.08, 4.06], "Nb26": [10.78, 11.49, 3.69], "Nb27": [6.91, 3.83, 10.69], "Nb28": [8.99, 3.09, 1.9], "Nb29": [7.23, 8.33, 1.03], "Nb30": [9.76, 2.01, 5.07], "O31": [9.65, 0.31, 9.01], "O32": [8.76, 11.16, 7.08], "O33": [6.53, 8.37, 2.99], "O34": [4.56, 5.55, 3.13], "O35": [7.86, 4.0, 0.78], "O36": [9.3, 9.25, 8.92], "O37": [8.95, 4.15, 8.1], "O38": [3.13, 1.52, 7.48], "O39": [3.54, 11.09, 2.6], "O40": [8.52, 8.05, 11.17], "O41": [2.12, 8.45, 7.82], "O42": [8.92, 11.32, 3.78], "O43": [11.63, 10.32, 7.73], "O44": [5.38, 2.93, 10.02], "O45": [1.07, 11.57, 3.88], "O46": [8.59, 12.14, 0.4], "O47": [10.52, 1.47, 3.41], "O48": [10.65, 0.1, 5.48], "O49": [1.2, 9.24, 1.0], "O50": [8.76, 3.35, 3.97], "O51": [7.39, 7.77, 7.79], "O52": [10.42, 3.85, 5.63], "O53": [1.55, 10.18, 10.07], "O54": [5.68, 9.51, 8.2], "O55": [1.85, -0.2, 0.31], "O56": [0.6, 7.28, 5.76], "O57": [7.88, 1.55, 2.22], "O58": [11.63, 7.89, 9.05], "O59": [11.06, 9.59, 4.28], "O60": [0.93, 3.16, 7.03], "O61": [9.0, 7.5, 2.02], "O62": [0.61, 0.41, 8.04], "O63": [2.15, 5.81, 8.1], "O64": [5.83, 7.07, 5.28], "O65": [11.31, 5.48, 7.65], "O66": [4.27, 9.58, 5.63], "O67": [11.33, 2.8, 9.3], "O68": [7.06, 9.7, 6.09], "O69": [6.43, 11.58, 3.91], "O70": [2.22, 11.02, 6.42], "O71": [6.16, 9.24, 11.4], "O72": [7.09, 10.8, 9.58], "O73": [10.04, 2.34, 0.6], "O74": [3.72, 12.33, 5.03], "O75": [10.76, 6.7, 0.09], "O76": [7.69, 5.64, 3.65], "O77": [3.58, 10.91, 8.48], "O78": [8.21, 2.59, 10.23], "O79": [10.92, 9.77, 11.18], "O80": [10.13, 4.73, 2.36], "O81": [9.44, 6.61, 9.2], "O82": [2.89, 4.44, 0.81], "O83": [3.63, 1.73, 0.57], "O84": [8.56, 5.84, 6.23], "O85": [6.29, 6.77, 12.87], "O86": [10.43, 6.61, 4.22], "O87": [5.85, 12.08, 6.72], "O88": [8.09, 1.23, 5.4], "O89": [7.86, 10.03, 1.57], "O90": [5.8, 11.97, 1.4], "O91": [12.19, 7.25, 2.57], "O92": [4.55, 7.18, 7.61], "O93": [3.89, 10.16, 11.7], "O94": [3.44, 7.24, 1.1], "O95": [5.35, 4.08, 0.52], "O96": [11.53, 12.59, 11.05], "O97": [1.99, 9.0, 4.07], "O98": [11.13, 11.21, 1.91], "O99": [4.16, 5.46, 10.14], "O100": [2.41, 2.93, 9.84], "O101": [6.97, 5.29, 9.54], "O102": [1.99, 7.28, 10.41], "O103": [4.86, 12.02, 10.57], "O104": [10.28, 1.85, 7.01], "H105": [4.06, 8.52, 9.94]}}, "gap_in_hse06_ev": 4.32, "gap_in_r2scan_ev": 3.23, "levels": [{"charges": "+1/0", "above_valence_edge_in_hse06_ev": 3.9, "below_conduction_edge_in_hse06_ev": 0.42, "above_valence_edge_in_r2scan_ev": 3.11, "notes_on_hse06": ["Here a carrier lies mainly on the film's atoms beyond the defect's first neighbours at charge 0, in a trap that the film has anyway or that the defect made."]}, {"charges": "0/−1", "above_valence_edge_in_hse06_ev": 3.94, "below_conduction_edge_in_hse06_ev": 0.38, "above_valence_edge_in_r2scan_ev": 3.16, "notes_on_hse06": ["Here a carrier lies mainly on the film's atoms beyond the defect's first neighbours at charge 0 and −1, in a trap that the film has anyway or that the defect made."]}], "states_in_hse06": [{"charge": "+1", "unpaired_electrons": 0, "lowest_of_the_charges_tried_at_fermi_levels": "below 3.90 eV", "formation_energy_in_hse06_ev": 0.38, "formation_energy_in_r2scan_ev": 1.39, "correction_included_in_hse06_ev": -0.01, "bonds_of_the_added_H": "Nb at 2.10, Nb at 2.12, Nb at 2.17 Å", "other_minima": [{"uncorrected_energy_over_this_in_hse06_ev": 0.27, "unpaired_electrons": 0}], "unpaired_electrons_tried_in_either_method": [0], "starts": {"HSE06": 2, "r²SCAN": 8}, "largest_force_ev_per_angstrom": 0.024, "relaxed_positions_of_atoms_that_moved_over_0.15_angstrom": {"Nb7": [7.21, 11.66, 5.75], "Nb14": [3.38, 6.7, 9.02], "Nb19": [9.16, 5.18, 4.76], "Nb25": [0.52, 8.2, 4.04], "O40": [8.58, 8.18, 11.22], "O42": [9.13, 11.33, 3.42], "O45": [1.19, 11.69, 3.94], "O55": [1.94, -0.22, 0.12], "O56": [0.5, 7.39, 5.72], "O61": [8.88, 7.39, 2.01], "O69": [6.64, 11.54, 4.03], "O71": [6.11, 9.01, 11.3], "O75": [10.81, 6.84, 0.18], "O76": [7.54, 5.53, 3.74], "O80": [10.14, 4.69, 2.12], "O86": [10.24, 6.47, 4.17], "O87": [5.83, 12.14, 6.86], "O89": [7.65, 10.0, 1.53], "O90": [5.77, 12.05, 1.53], "O97": [2.13, 9.05, 4.05], "O98": [11.43, 11.27, 1.92], "O99": [4.06, 5.33, 9.95], "O102": [2.11, 7.33, 10.31], "O103": [5.02, 11.99, 10.65]}}, {"charge": "0", "unpaired_electrons": 1, "carriers": "some trapped elsewhere in the film", "lowest_of_the_charges_tried_at_fermi_levels": "above 3.90 eV and below 3.94 eV", "formation_energy_in_hse06_ev": 4.28, "formation_energy_in_r2scan_ev": 4.51, "bonds_of_the_added_H": "Nb at 2.09, Nb at 2.14, Nb at 2.17 Å", "atoms_with_most_spin": [{"atom": "Nb7", "spin": 0.69, "from_the_added_atom_angstrom": 6.3, "bonds": "O at 1.84, O at 2.01, O at 2.02, O at 2.09, O at 2.17, O at 2.31 Å"}], "other_minima": [{"uncorrected_energy_over_this_in_hse06_ev": 0.07, "unpaired_electrons": 1}, {"uncorrected_energy_over_this_in_hse06_ev": 0.21, "unpaired_electrons": 1}], "unpaired_electrons_tried_in_either_method": [1], "starts": {"HSE06": 5, "r²SCAN": 12}, "largest_force_ev_per_angstrom": 0.017, "relaxed_positions_of_atoms_that_moved_over_0.15_angstrom": {"Nb1": [1.54, 2.09, 8.2], "Nb2": [10.41, 6.47, 2.02], "Nb3": [9.51, 1.18, 10.71], "Nb6": [2.61, 8.75, 11.47], "Nb7": [7.4, 11.54, 5.51], "Nb9": [8.17, 6.06, 8.36], "Nb13": [4.05, 11.96, 6.86], "Nb19": [9.04, 5.15, 4.82], "Nb21": [2.65, 11.08, 4.19], "Nb22": [5.99, 6.65, 3.53], "Nb25": [0.54, 8.28, 4.04], "O34": [4.35, 5.61, 3.09], "O35": [7.76, 3.84, 0.84], "O37": [9.11, 4.18, 8.3], "O39": [3.47, 11.23, 2.52], "O45": [1.06, 11.79, 3.87], "O46": [8.52, 12.01, 0.4], "O51": [7.46, 7.74, 7.95], "O52": [10.26, 3.86, 5.72], "O54": [5.75, 9.45, 8.36], "O56": [0.49, 7.46, 5.71], "O60": [1.01, 3.13, 6.88], "O61": [8.82, 7.3, 2.03], "O63": [2.12, 5.86, 7.96], "O64": [5.53, 7.12, 5.27], "O66": [4.41, 9.75, 5.89], "O67": [11.56, 2.88, 9.23], "O68": [7.13, 9.59, 6.22], "O75": [10.8, 6.86, 0.23], "O76": [7.41, 5.53, 3.82], "O80": [10.15, 4.64, 2.05], "O81": [9.47, 6.59, 9.37], "O84": [8.36, 5.76, 6.4], "O86": [10.14, 6.39, 4.19], "O89": [7.73, 9.96, 1.63], "O91": [12.07, 7.24, 2.76], "O92": [4.63, 7.25, 7.77], "O94": [3.42, 7.29, 0.93], "O97": [2.16, 9.15, 4.03], "O99": [4.07, 5.39, 9.99], "O102": [2.08, 7.38, 10.3]}}, {"charge": "−1", "unpaired_electrons": 0, "carriers": "some trapped elsewhere in the film", "lowest_of_the_charges_tried_at_fermi_levels": "above 3.94 eV", "formation_energy_in_hse06_ev": 8.22, "formation_energy_in_r2scan_ev": 7.66, "correction_included_in_hse06_ev": 0.05, "bonds_of_the_added_H": "Nb at 2.06, Nb at 2.12, Nb at 2.18 Å", "trapped_pairs": [{"what": "a pair of electrons", "mainly_on": [{"atom": "Nb7", "share": 0.28, "from_the_added_atom_angstrom": 5.9, "bonds": "O at 1.87, O at 1.96, O at 2.00, O at 2.02, O at 2.05 Å"}, {"atom": "Nb18", "share": 0.24, "from_the_added_atom_angstrom": 4.2, "bonds": "O at 1.90, O at 1.94, O at 2.03, O at 2.09, O at 2.10, O at 2.13 Å"}]}], "other_minima": [{"uncorrected_energy_over_this_in_hse06_ev": 0.08, "unpaired_electrons": 2, "carriers": "some away from the defect"}, {"uncorrected_energy_over_this_in_hse06_ev": 0.17, "unpaired_electrons": 0}], "unpaired_electrons_tried_in_either_method": [0, 2], "starts": {"HSE06": 3, "r²SCAN": 16}, "largest_force_ev_per_angstrom": 0.027, "relaxed_positions_of_atoms_that_moved_over_0.15_angstrom": {"Nb7": [7.26, 11.61, 6.01], "Nb11": [7.36, 11.78, 2.4], "Nb14": [3.43, 6.7, 9.03], "Nb24": [10.21, 8.46, 10.29], "Nb26": [10.93, 11.61, 3.67], "O40": [8.56, 8.29, 11.21], "O42": [9.21, 11.32, 3.33], "O45": [1.25, 11.62, 3.96], "O55": [1.98, -0.23, 0.12], "O56": [0.48, 7.39, 5.76], "O61": [8.82, 7.43, 2.01], "O64": [5.66, 6.96, 5.29], "O67": [11.44, 2.91, 9.27], "O69": [6.75, 11.47, 4.12], "O71": [6.09, 8.97, 11.24], "O74": [3.88, 12.24, 5.04], "O75": [10.71, 6.87, 0.13], "O76": [7.56, 5.55, 3.73], "O80": [10.09, 4.73, 2.12], "O86": [10.27, 6.53, 4.2], "O87": [5.79, 12.25, 6.96], "O89": [7.52, 10.01, 1.57], "O90": [5.72, 12.1, 1.63], "O98": [11.54, 11.31, 1.94], "O99": [4.12, 5.36, 10.0], "O102": [2.11, 7.32, 10.3], "O103": [5.07, 11.98, 10.69]}}], "notes_on_the_results": {"warnings": ["A later check found that this learned potential's quench tends to leave Nb₂O₅ too open. We haven't tested how that affects the defects."]}}